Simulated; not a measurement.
{"formula": "WO2Cl2", "space_group": "Pmc2_1", "property": "point defect", "of": {"defect": "Cl vacancy"}, "method": {"name": "HSE06 supercell at one k-point, with the atoms held where r²SCAN+rVV10 left them after a search in PBEsol, and corrected for its size", "program": "VASP 6.6.1, with our DFT code for the band gap and the permittivities, and pydefect 0.10.1 for the correction", "known_error": "Seven anion vacancies' levels were 0.5 eV from measured ones on average."}, "notes": ["Charges from +1 to −1 were calculated, in a supercell of 50 atoms whose images lie 10.9 Å apart. There, at one mean-value k-point, away from Γ, VASP relaxed five defect structures with PBEsol, and then, with r²SCAN+rVV10, the best at each charge that the defect held. A relaxation stops, often at its first step in the second functional, once it is predicted to gain under 4 meV more in the first or 8 meV in the second, and that gain is counted. One that runs out of steps may have up to 50 meV left. The size correction (after Kumagai and Oba) uses a static permittivity of 3.9 to 8.9 by axis.", "In such a compound of W, HSE06's gap may be too wide as well as too narrow, and the levels' depths err with it.", "The remaining notes are on the crystal's structure and ground state.", "The gap in r²SCAN+rVV10 is typically 20 to 30% too narrow, by our tests."], "caution": "The crystal's structure or ground state is in some doubt; see the notes after the results.", "structure": {"cell": {"a": 7.978, "b": 3.865, "c": 7.623}, "sites": [["W", "2a", 0, 0.0554, 0], ["O", "2a", 0, 0.0071, 0.2308], ["O", "2a", 0, 0.4925, 0.483], ["Cl", "4c", 0.2838, 0.0165, 0.4664]], "relaxed_in": "r²SCAN+rVV10", "starting_structure": "a calculated one from the Materials Project"}, "values": {"host_band_gap_eV": 3.2, "stable_charges": [1, 0], "further_charges_may_be_stable": true, "transition_levels": [{"charges": "+1/0", "above_valence_band_eV": 2.59, "below_conduction_band_eV": 0.61}]}, "ground_state": {"method": "r²SCAN+rVV10", "program": "our DFT code", "energy_above_hull_meV_per_atom": 17, "magnetic_order": "none"}, "notes_on_the_results": {"notes": ["VASP then ran HSE06 on three of the defect's structures and on the perfect cell, with the atoms held. Those are the states that were stable in r²SCAN or might become so, and the hybrid hasn't tested any other charge. The valence-band top is the perfect cell's highest level, moved by r²SCAN's step from its k-point to the true top, and the gap of 3.2 eV is HSE06's by our DFT code. These values leave out spin–orbit coupling, which narrows the ground state's gap by 0.07 eV.", "As the Fermi level rises through the gap, the defect's charge goes from +1 to 0. (+1/0) lies 2.59 eV above the valence-band top and 0.61 eV below the conduction-band bottom. No negative state was found to be stable in the gap (but no starting structure put a second electron into the first one's distortion).", "Counting from the valence-band top, the study from r²SCAN+rVV10's energies, in the same gap, has (+1/0) at 2.27 eV. That study's energy at a charge of 0 isn't plain r²SCAN's, whose self-interaction tends to spread a carrier. The trapped electron's energy is taken from its orbital, as calculated in the same structure without that carrier.", "At a charge of +1, its nearest W (at first 2.30 Å away) moves about 0.35 Å outwards. At a charge of 0, with one unpaired electron and 56% of the atoms' spin on one W, its nearest W (at first 2.30 Å away) moves about 0.35 Å outwards.", "With self-interaction taken out, the study in r²SCAN traps an electron 0.93 eV from the conduction-band bottom, at a charge of 0. Methods can differ by half an eV or more on such a carrier, even on one structure.", "The remaining notes are on the crystal's structure and ground state.", "The crystal lies 17 meV per atom above another structure of this formula, one from our own calculations in space group Cc."]}, "run_times": {"this_property": ["Our DFT code, r²SCAN single point, 2 runs (10 atoms): 11 s (40 k-points) and 18 s (160 k-points) on 4 vCPUs (AMD EPYC).", "Our DFT code, r²SCAN single point with band energies, 2 runs (10 atoms, 40 k-points): 12 s (bands at 20 k-points) and 24 s (bands at 69 k-points) on 4 vCPUs (AMD EPYC).", "Our DFT code, HSE06 single point with band energies (10 atoms, 54 k-points, bands at 4 k-points): 63 s on 16 vCPUs (AMD EPYC).", "Our DFT code, r²SCAN single point with band energies (10 atoms, 108 k-points, bands at 4 k-points): 10 s on 4 vCPUs (AMD EPYC).", "Our DFT code, r²SCAN DFPT Γ-point phonons, permittivity and Born charges with their ground state (10 atoms, 72 k-points, further k-points of its own for the field's response): 33 s on 16 vCPUs (AMD EPYC).", "pydefect, finite-size charge corrections, 9 runs: 1 to 3 s each on 4 vCPUs, summing to 16 s.", "Its runs, timed or not, include those on the perfect crystal, and the semilocal search for the defect's structures."]}}